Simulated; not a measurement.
{"formula": "K3Ce2PrS6", "space_group": "C2/m", "property": "magnetic ground state among collinear orders", "method": {"name": "r²SCAN+rVV10", "program": "our DFT code", "known_error": "On compounds of Ce, Yb and the actinides in our tests, it told rightly whether a magnet has a net moment or is an antiferromagnet in 29 of 41, and gave moments to 30 of 43 that have no magnetic order. Its competing phases and elements may have used any of our builds. Put on one zero, their energies agreed within 0.13 meV per atom in nine of ten, but about one magnetic run in fifty ended in another state."}, "notes": ["The moments are spins alone, and a site's is that within a sphere whose radius is about 0.4 of its atom's shortest bond.", "Pr is calculated as trivalent, with its 4f electrons held in the core, so their moment and levels are left out. Its PAW file is pslibrary's, regenerated with an added f projector that was set by agreement with VASP.", "r²SCAN leaves the 4f electron of trivalent Ce at the Fermi level, which can make an insulator a metal. A partly filled 4f shell has several states in r²SCAN, and a calculation can end in one that is up to 0.1 eV per atom above the lowest.", "Beside the open 4f shell of trivalent Ce, Eu or Yb, the gap in r²SCAN+rVV10 usually opens at the 4f levels, and was 4 to 8 times too narrow in our tests on five oxides.", "The moment on Ce is the spin alone, without the orbital moment, which opposes the spin and is usually larger."], "caution": "Some of these results are doubtful; see the notes after them.", "structure": {"cell": {"a": 7.3, "b": 12.643, "c": 7.663, "beta": 108.51}, "sites": [["K", "2a", 0, 0, 0], ["K", "4g", 0, 0.3334, 0], ["Ce", "4h", 0, 0.1667, 0.5], ["Pr", "2d", 0, 0.5, 0.5], ["S", "4i", 0.2362, 0, 0.711], ["S", "8j", 0.2374, 0.3329, 0.711]], "relaxed_in": "r²SCAN+rVV10", "starting_structure": "a calculated one from the Alexandria database"}, "values": {"magnetic_order_without_the_4f_moments_of_Pr": "ferromagnetic", "kind_of_order_is_decided_in_this_method": false, "net_moment_without_the_4f_moments_of_Pr_μB_per_formula_unit": 2.0, "magnetisation_without_the_4f_moments_of_Pr_T": 0.07, "site_moments_without_the_4f_moments_of_Pr_μB": {"Ce": 0.99}, "list_of_orders": [{"order": "parallel spins", "energy_meV_per_magnetic_atom": 0}, {"order": "spins opposed in none of the Ce–Ce pairs at 4.21 Å and all at 7.66 Å", "energy_meV_per_magnetic_atom": 0.0}, {"order": "spins opposed in all of the Ce–Ce pairs at 4.21 Å and all at 7.66 Å", "energy_meV_per_magnetic_atom": 0.1}, {"order": "spins opposed in all of the Ce–Ce pairs at 4.21 Å and none at 7.66 Å", "energy_meV_per_magnetic_atom": 0.1}]}, "ground_state": {"method": "r²SCAN+rVV10", "program": "our DFT code", "energy_above_hull_meV_per_atom": 0}, "notes_on_the_results": {"notes": ["By their coarse meshes of k-points, the list's energies can be several meV off.", "The magnetic order is undecided, since the lowest states are too close to rank with confidence. One of them has opposed spins and no net moment, and the values are for another.", "This is the lowest state found from 13 collinear starts. The list's distances and energies, per Ce, are from rougher runs with fewer k-points, on the structure relaxed from parallel spins. The gap depends on the order: in r²SCAN+rVV10 and on the same k-points, another state, with opposed spins and no net moment, has a gap that is 0.10 eV wider. The list leaves out further states, from +0.2 up."]}}